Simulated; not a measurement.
{"formula": "Al2TiBr8", "space_group": "C2/c", "property": "infrared spectrum", "method": {"name": "r²SCAN+U+rVV10 (U = 1.4 eV on Ti), from the harmonic vibrations at Γ and the Born charges, with those charges from Berry phases, and with the electronic permittivity in HSE06", "program": "dft", "known_error": "In our tests of r²SCAN on 200 measured infrared and Raman lines of 41 crystals, half of the frequencies were within 1.6% and nine in ten within 7%, soft ones worst, but no intensity was compared with a measurement; none of those tests was on a magnet."}, "notes": ["In our tests HSE06's electronic permittivity was 5% below the measured one in MnO, and 7 to 25% below PBEsol+U's in four oxides.", "By symmetry, the optical modes are 16Ag + 17Bg, seen in Raman spectra alone; and 15Au + 15Bu, seen in infrared spectra alone.", "Only a few kinds of bond are examined in naming a mode's motion, so it may also stretch others.", "The lines are at their harmonic, transverse frequencies. Stability away from Γ wasn't calculated. Intensities are areas, averaged over directions and for a mole of the formula as it's written. A relative one has the largest as 100, and is null where symmetry forbids the line. Brackets give the direction of the field that is absorbed. Only the main shares of the kinetic energy are given.", "The remaining notes are on the crystal's structure and ground state.", "In our tests on five chlorides and bromides, the gap in r²SCAN with a U was up to 1.5 eV too narrow.", "r²SCAN+U+rVV10 can choose the wrong magnetic order, or give one to a crystal that really has none."], "values": {"infrared_active_lines": 30, "strongest_line_cm-1": 381, "its_intensity_km_per_mol": 527, "total_intensity_km_per_mol": 1724, "highest_polar_longitudinal_frequency_cm-1": 459, "lines": [{"frequency_cm-1": 34, "symmetry": "Bg", "relative_intensity": null, "raman_active": true, "kinetic_energy": "Br 94%", "motion": "turns AlBr₄ groups"}, {"frequency_cm-1": 39, "symmetry": "Ag", "relative_intensity": null, "raman_active": true, "kinetic_energy": "Br 98%", "motion": "turns AlBr₄ groups"}, {"frequency_cm-1": 40, "symmetry": "Bg", "relative_intensity": null, "raman_active": true, "kinetic_energy": "Br 89%"}, {"frequency_cm-1": 40, "symmetry": "Bu (⊥ b)", "relative_intensity": 0, "raman_active": false, "kinetic_energy": "Br 92%", "motion": "shifts AlBr₄ groups"}, {"frequency_cm-1": 44, "symmetry": "Bg", "relative_intensity": null, "raman_active": true, "kinetic_energy": "Br 95%", "motion": "turns AlBr₄ groups"}, {"frequency_cm-1": 44, "symmetry": "Ag", "relative_intensity": null, "raman_active": true, "kinetic_energy": "Br 90%", "motion": "turns AlBr₄ groups"}, {"frequency_cm-1": 46, "symmetry": "Au (∥ b)", "relative_intensity": 0, "raman_active": false, "kinetic_energy": "Br 93%", "motion": "shifts AlBr₄ groups"}, {"frequency_cm-1": 53, "symmetry": "Bu (⊥ b)", "relative_intensity": 0, "raman_active": false, "kinetic_energy": "Br 98%", "motion": "turns AlBr₄ groups"}, {"frequency_cm-1": 53, "symmetry": "Bg", "relative_intensity": null, "raman_active": true, "kinetic_energy": "Br 93%"}, {"frequency_cm-1": 55, "symmetry": "Ag", "relative_intensity": null, "raman_active": true, "kinetic_energy": "Br 92%", "motion": "shifts AlBr₄ groups"}, {"frequency_cm-1": 57, "symmetry": "Bg", "relative_intensity": null, "raman_active": true, "kinetic_energy": "Br 86%"}, {"frequency_cm-1": 58, "symmetry": "Au (∥ b)", "relative_intensity": 0, "raman_active": false, "kinetic_energy": "Br 100%", "motion": "turns AlBr₄ groups"}, {"frequency_cm-1": 59, "symmetry": "Ag", "relative_intensity": null, "raman_active": true, "kinetic_energy": "Br 95%", "motion": "bends AlBr₄ groups"}, {"frequency_cm-1": 60, "symmetry": "Au (∥ b)", "relative_intensity": 0, "raman_active": false, "kinetic_energy": "Br 98%", "motion": "turns AlBr₄ groups"}, {"frequency_cm-1": 64, "symmetry": "Bu (⊥ b)", "relative_intensity": 0, "raman_active": false, "kinetic_energy": "Br 92%", "motion": "turns AlBr₄ groups"}, {"frequency_cm-1": 65, "symmetry": "Au (∥ b)", "relative_intensity": 0, "raman_active": false, "kinetic_energy": "Br 92%"}, {"frequency_cm-1": 69, "symmetry": "Ag", "relative_intensity": null, "raman_active": true, "kinetic_energy": "Br 92%", "motion": "shifts AlBr₄ groups"}, {"frequency_cm-1": 69, "symmetry": "Bg", "relative_intensity": null, "raman_active": true, "kinetic_energy": "Br 93%", "motion": "shifts AlBr₄ groups"}, {"frequency_cm-1": 75, "symmetry": "Bg", "relative_intensity": null, "raman_active": true, "kinetic_energy": "Br 92%", "motion": "bends AlBr₄ groups"}, {"frequency_cm-1": 78, "symmetry": "Ag", "relative_intensity": null, "raman_active": true, "kinetic_energy": "Br 89%"}, {"frequency_cm-1": 79, "symmetry": "Bu (⊥ b)", "relative_intensity": 1, "raman_active": false, "kinetic_energy": "Br 92%"}, {"frequency_cm-1": 80, "symmetry": "Ag", "relative_intensity": null, "raman_active": true, "kinetic_energy": "Br 88%"}, {"frequency_cm-1": 81, "symmetry": "Au (∥ b)", "relative_intensity": 0, "raman_active": false, "kinetic_energy": "Br 93%"}, {"frequency_cm-1": 86, "symmetry": "Bu (⊥ b)", "relative_intensity": 0, "raman_active": false, "kinetic_energy": "Br 94%", "motion": "bends AlBr₄ groups"}, {"frequency_cm-1": 98, "symmetry": "Bu (⊥ b)", "relative_intensity": 1, "raman_active": false, "kinetic_energy": "Br 84%", "motion": "bends AlBr₄ groups"}, {"frequency_cm-1": 98, "symmetry": "Au (∥ b)", "relative_intensity": 0, "raman_active": false, "kinetic_energy": "Br 93%", "motion": "bends AlBr₄ groups"}, {"frequency_cm-1": 98, "symmetry": "Ag", "relative_intensity": null, "raman_active": true, "kinetic_energy": "Br 89%", "motion": "bends AlBr₄ groups"}, {"frequency_cm-1": 99, "symmetry": "Bg", "relative_intensity": null, "raman_active": true, "kinetic_energy": "Br 87%", "motion": "bends AlBr₄ groups"}, {"frequency_cm-1": 100, "symmetry": "Bu (⊥ b)", "relative_intensity": 0, "raman_active": false, "kinetic_energy": "Br 88%", "motion": "bends AlBr₄ groups"}, {"frequency_cm-1": 105, "symmetry": "Au (∥ b)", "relative_intensity": 0, "raman_active": false, "kinetic_energy": "Br 88%", "motion": "bends AlBr₄ groups"}, {"frequency_cm-1": 108, "symmetry": "Bu (⊥ b)", "relative_intensity": 0, "raman_active": false, "kinetic_energy": "Br 92%", "motion": "bends AlBr₄ groups"}, {"frequency_cm-1": 109, "symmetry": "Bg", "relative_intensity": null, "raman_active": true, "kinetic_energy": "Br 88%", "motion": "bends AlBr₄ groups"}, {"frequency_cm-1": 111, "symmetry": "Au (∥ b)", "relative_intensity": 0, "raman_active": false, "kinetic_energy": "Br 88%", "motion": "bends AlBr₄ groups"}, {"frequency_cm-1": 114, "symmetry": "Bg", "relative_intensity": null, "raman_active": true, "kinetic_energy": "Br 91%", "motion": "bends AlBr₄ groups"}, {"frequency_cm-1": 115, "symmetry": "Ag", "relative_intensity": null, "raman_active": true, "kinetic_energy": "Br 94%", "motion": "bends AlBr₄ groups"}, {"frequency_cm-1": 121, "symmetry": "Ag", "relative_intensity": null, "raman_active": true, "kinetic_energy": "Br 99%", "motion": "bends AlBr₄ groups"}, {"frequency_cm-1": 127, "symmetry": "Bg", "relative_intensity": null, "raman_active": true, "kinetic_energy": "Br 89%", "motion": "bends AlBr₄ groups"}, {"frequency_cm-1": 129, "symmetry": "Au (∥ b)", "relative_intensity": 0, "raman_active": false, "kinetic_energy": "Br 96%", "motion": "bends AlBr₄ groups"}, {"frequency_cm-1": 134, "symmetry": "Bu (⊥ b)", "relative_intensity": 1, "raman_active": false, "kinetic_energy": "Br 93%", "motion": "bends AlBr₄ groups"}, {"frequency_cm-1": 137, "symmetry": "Au (∥ b)", "relative_intensity": 0, "raman_active": false, "kinetic_energy": "Br 96%", "motion": "bends AlBr₄ groups"}, {"frequency_cm-1": 150, "symmetry": "Ag", "relative_intensity": null, "raman_active": true, "kinetic_energy": "Br 96%", "motion": "bends AlBr₄ groups"}, {"frequency_cm-1": 189, "symmetry": "Bu (⊥ b)", "relative_intensity": 18, "raman_active": false, "kinetic_energy": "Ti 63%, Br 36%", "motion": "stretches Ti–Br"}, {"frequency_cm-1": 193, "symmetry": "Bg", "relative_intensity": null, "raman_active": true, "kinetic_energy": "Ti 62%, Br 37%", "motion": "stretches Ti–Br"}, {"frequency_cm-1": 204, "symmetry": "Ag", "relative_intensity": null, "raman_active": true, "kinetic_energy": "Br 64%, Ti 35%", "motion": "stretches Al–Br symmetrically"}, {"frequency_cm-1": 204, "symmetry": "Au (∥ b)", "relative_intensity": 0, "raman_active": false, "kinetic_energy": "Br 90%", "motion": "stretches Al–Br symmetrically"}, {"frequency_cm-1": 206, "symmetry": "Bg", "relative_intensity": null, "raman_active": true, "kinetic_energy": "Br 93%", "motion": "stretches Al–Br symmetrically"}, {"frequency_cm-1": 207, "symmetry": "Bu (⊥ b)", "relative_intensity": 2, "raman_active": false, "kinetic_energy": "Br 86%", "motion": "stretches Al–Br symmetrically"}, {"frequency_cm-1": 213, "symmetry": "Ag", "relative_intensity": null, "raman_active": true, "kinetic_energy": "Br 59%, Ti 41%", "motion": "stretches Ti–Br"}, {"frequency_cm-1": 215, "symmetry": "Bu (⊥ b)", "relative_intensity": 22, "raman_active": false, "kinetic_energy": "Ti 72%, Br 26%", "motion": "stretches Ti–Br"}, {"frequency_cm-1": 216, "symmetry": "Au (∥ b)", "relative_intensity": 15, "raman_active": false, "kinetic_energy": "Ti 68%, Br 31%", "motion": "stretches Ti–Br"}, {"frequency_cm-1": 219, "symmetry": "Bg", "relative_intensity": null, "raman_active": true, "kinetic_energy": "Ti 79%, Br 20%", "motion": "stretches Ti–Br"}, {"frequency_cm-1": 360, "symmetry": "Ag", "relative_intensity": null, "raman_active": true, "kinetic_energy": "Al 80%, Br 20%", "motion": "stretches Al–Br antisymmetrically"}, {"frequency_cm-1": 363, "symmetry": "Bg", "relative_intensity": null, "raman_active": true, "kinetic_energy": "Al 81%, Br 19%", "motion": "stretches Al–Br antisymmetrically"}, {"frequency_cm-1": 367, "symmetry": "Au (∥ b)", "relative_intensity": 26, "raman_active": false, "kinetic_energy": "Al 79%, Br 20%", "motion": "stretches Al–Br antisymmetrically"}, {"frequency_cm-1": 368, "symmetry": "Bu (⊥ b)", "relative_intensity": 48, "raman_active": false, "kinetic_energy": "Al 77%, Br 20%", "motion": "stretches Al–Br antisymmetrically"}, {"frequency_cm-1": 379, "symmetry": "Ag", "relative_intensity": null, "raman_active": true, "kinetic_energy": "Al 81%, Br 17%", "motion": "stretches Al–Br antisymmetrically"}, {"frequency_cm-1": 381, "symmetry": "Bg", "relative_intensity": null, "raman_active": true, "kinetic_energy": "Al 81%, Br 17%", "motion": "stretches Al–Br antisymmetrically"}, {"frequency_cm-1": 381, "symmetry": "Bu (⊥ b)", "relative_intensity": 100, "raman_active": false, "kinetic_energy": "Al 83%, Br 15%", "motion": "stretches Al–Br antisymmetrically"}, {"frequency_cm-1": 394, "symmetry": "Au (∥ b)", "relative_intensity": 0, "raman_active": false, "kinetic_energy": "Al 83%, Br 17%", "motion": "stretches Al–Br antisymmetrically"}, {"frequency_cm-1": 431, "symmetry": "Ag", "relative_intensity": null, "raman_active": true, "kinetic_energy": "Al 82%, Br 18%", "motion": "stretches Al–Br antisymmetrically"}, {"frequency_cm-1": 437, "symmetry": "Bu (⊥ b)", "relative_intensity": 22, "raman_active": false, "kinetic_energy": "Al 82%, Br 18%", "motion": "stretches Al–Br antisymmetrically"}, {"frequency_cm-1": 438, "symmetry": "Au (∥ b)", "relative_intensity": 65, "raman_active": false, "kinetic_energy": "Al 82%, Br 17%", "motion": "stretches Al–Br antisymmetrically"}, {"frequency_cm-1": 439, "symmetry": "Bg", "relative_intensity": null, "raman_active": true, "kinetic_energy": "Al 82%, Br 17%", "motion": "stretches Al–Br antisymmetrically"}]}, "structure": {"cell": {"a": 18.126, "b": 7.93, "c": 12.481, "beta": 131.56}, "sites": [["Al", "8f", 0.0896, 0.2552, 0.0332], ["Ti", "4e", 0, 1.0095, 0.25], ["Br", "8f", 0.0709, 0.2396, 0.6887], ["Br", "8f", 0.0896, 0.2594, 0.2209], ["Br", "8f", 0.1597, 0.0066, 0.0347], ["Br", "8f", 0.1692, 0.4878, 0.0515]], "relaxed_in": "r²SCAN+U+rVV10 (U = 1.4 eV on Ti)", "starting_structure": "a calculated one from the Materials Project"}, "ground_state": {"method": "r²SCAN+U+rVV10", "program": "dft", "energy_above_hull_meV_per_atom": 0, "magnetic_order": "antiferromagnetic"}, "notes_on_the_results": {"notes": ["The Born charges, as means over directions and each element's atoms, are 2.37 for Al, 1.84 for Ti and −0.82 for Br. A line's dipole needn't follow from the mean Born charges, since their principal values run from 1.89 to 2.75 for Al, from 1.52 to 2.20 for Ti and from −1.76 to −0.33 for Br."]}, "run_times": {"this_property": ["r²SCAN+U+rVV10 finite-difference Γ-point phonons with their ground state (22 atoms, 24 k-points, spin-polarised): 3.0 h on 16 vCPUs (Intel Xeon).", "r²SCAN+U+rVV10 single point with Berry-phase polarisation, 34 runs (22 atoms, 4×4×4 k-mesh, spin-polarised): 28 s to 2.3 min each on 16 vCPUs, summing to 43 min.", "HSE06 single point (22 atoms, 12 k-points, spin-polarised): 16 min on 16 vCPUs (Intel Xeon).", "HSE06 DFPT permittivity and Born charges with their ground state (22 atoms, 12 k-points, further k-points of its own for the field's response, spin-polarised): 11 min on 32 vCPUs (Intel Xeon).", "Together these used 69 vCPU-hours."]}}